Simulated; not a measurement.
{"formula": "La2CoIr3Si4", "space_group": "P-4m2", "property": "magnetic ground state among collinear orders", "method": {"name": "r²SCAN", "program": "dft", "known_error": "On metals of V to Ni other than oxides and halides in our tests, it told rightly whether a magnet has a net moment or is an antiferromagnet in 82 of 96, made strong magnets' net moments 14% too large on average, and gave moments to 13 of 22 that have no magnetic order. Its competing phases and elements may have used any of our builds. Put on one zero, their energies agreed within 0.13 meV per atom in nine of ten, but about one magnetic run in fifty ended in another state."}, "notes": ["The moments are spins alone, and a site's is that within a sphere whose radius is about 0.4 of its atom's shortest bond.", "The values with spin–orbit coupling rest on a further run, with no atom moved and the spins started along c. All the others leave it out.", "r²SCAN puts the magnetic metals Cr, Fe and Co too low in energy beside many of their compounds, so one that has been made can seem unstable, most of all where that element is among its competing phases.", "Plain r²SCAN's moments in the antiferromagnetic metals that we tested were about right where the measured ones are large, but 1 to 2 μB too high where those are about 2 μB or less. Plain r²SCAN also gives moments, small or large, to many metals that have no magnetic order."], "caution": "Some of these results are doubtful; see the notes after them.", "structure": {"cell": {"a": 4.214, "c": 9.779}, "sites": [["La", "2g", 0, 0.5, 0.2497], ["Co", "1a", 0, 0, 0], ["Ir", "1b", 0.5, 0.5, 0], ["Ir", "2g", 0, 0.5, 0.6268], ["Si", "1c", 0.5, 0.5, 0.5], ["Si", "1d", 0, 0, 0.5], ["Si", "2g", 0, 0.5, 0.8801]], "relaxed_in": "r²SCAN", "starting_structure": "a calculated one from the Alexandria database"}, "values": {"magnetic_order": "antiferromagnetic", "kind_of_order_is_decided_in_this_method": true, "net_moment_μB_per_formula_unit": 0.0, "site_moments_μB": {"Co": [1.07, -1.07]}, "with_spin_orbit": {"sizes_of_spin_moments_μB": {"Co": 1.04}}, "without_it_on_the_same_k_points": {"sizes_of_spin_moments_μB": {"Co": 1.05}}, "list_of_orders": [{"order": "spins opposed in all of the Co–Co pairs at 4.21 Å and half at 9.78 Å", "energy_meV_per_magnetic_atom": -14.0}, {"order": "the ground state's order (spins opposed in all of the Co–Co pairs at 4.21 Å and none at 9.78 Å)", "energy_meV_per_magnetic_atom": -11.7}, {"order": "spins opposed in all of the Co–Co pairs at 4.21 Å and all at 9.78 Å", "energy_meV_per_magnetic_atom": -11.3}, {"order": "spins opposed in none of the Co–Co pairs at 4.21 Å and all at 9.78 Å", "energy_meV_per_magnetic_atom": -4.3}, {"order": "parallel spins", "energy_meV_per_magnetic_atom": 0}]}, "ground_state": {"method": "r²SCAN", "program": "dft", "energy_above_hull_meV_per_atom": 49}, "notes_on_the_results": {"notes": ["By their coarse meshes of k-points, the list's energies can be several meV off.", "Another structure of this formula, one built by analogy with a form of Nd₂Fe₃CoSi₄, in space group P-4m2 too but with its atoms arranged differently, lies 49 meV per atom below the crystal.", "Spins are opposed in all of the Co–Co pairs at 4.21 Å and in none at 5.96 Å. The spins form alternating (110) layers, 3.0 Å apart.", "This is the lowest state found from eight collinear starts. The list's distances and energies, per Co, are from rougher runs with fewer k-points, on the structure relaxed from parallel spins. With the full k-points, and relaxed only where that promised a gain, this state lies 15.8 meV per Co below parallel spins. Relaxing this order promised next to no gain, so its structure is the one to which the parallel start relaxed. The order that is lowest in the list ends 2.1 meV per Co above this one. The list leaves out further states, from +25 up."]}}